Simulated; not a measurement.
{"formula": "SrBiO2(NO3)", "space_group": "Cm", "property": "elastic stiffness", "method": {"name": "r²SCAN, from the stresses under strains of about 1% with the atoms relaxed, at 0 K", "program": "dft", "known_error": "In our tests of r²SCAN on semiconductors and insulators without moments, the bulk modulus was typically 6% from the measured one (167 crystals), and the shear modulus 4%, mostly too high (57)."}, "notes": ["The constants are the independent ones, in Voigt's notation, with x along a and y in the plane of a and b.", "The first three moduli are a polycrystal's, as Hill's means of Reuss's and Voigt's bounds, and they give the sound speeds and the Debye temperature. The hydrostatic bulk modulus is a single crystal's, in the limit of zero pressure. The minimum conductivity is Cahill's estimate of what vibrations alone would carry in the same solid fully disordered, at high temperature, and isn't the crystal's.", "An elastically stable crystal can still have unstable vibrations.", "The values leave out spin–orbit coupling."], "caution": "The crystal's structure or ground state is in some doubt; see the notes after the results.", "structure": {"cell": {"a": 5.688, "b": 14.469, "c": 5.83, "beta": 89.49}, "sites": [["Sr", "4b", 0, 0.1569, 0], ["Bi", "4b", -0.0013, 0.3187, 0.5029], ["N", "2a", 0.4791, 0, 0.9708], ["N", "2a", 0.9818, 0, 0.4744], ["O", "2a", 0.2828, 0, 0.8747], ["O", "2a", 1.0501, 0, 0.2674], ["O", "4b", 0.075, 0.4246, 1.0183], ["O", "4b", 0.2474, 0.2484, 0.2722], ["O", "4b", 0.2476, 0.2493, 0.7328], ["O", "4b", 0.4477, 0.4249, 0.5736]], "relaxed_in": "r²SCAN", "starting_structure": "a calculated one from the Materials Project"}, "values": {"bulk_modulus_GPa": 48.1, "shear_modulus_GPa": 22.9, "young_modulus_GPa": 59.3, "poisson_ratio": 0.29, "elastically_stable": true, "elastic_constants_GPa": {"C11": 116, "C12": 26.4, "C13": 23.1, "C22": 62.2, "C23": 33.5, "C33": 99.6, "C44": 19.7, "C55": 17.1, "C66": 19.6, "C15": 3.5, "C25": 0.0, "C35": -1.6, "C46": 0.8}, "density_g_per_cm3": 5.41, "hydrostatic_bulk_modulus_GPa": 46.8, "bulk_modulus_bounds_GPa": [46.8, 49.3], "shear_modulus_bounds_GPa": [21.5, 24.3], "universal_anisotropy_index": 0.69, "bulk_over_shear_modulus": 2.1, "young_moduli_along_x_y_z_GPa": [103, 47.8, 80.6], "linear_compressibilities_along_x_y_z_per_TPa": [5.06, 11.2, 5.1], "longitudinal_sound_speed_km_per_s": 3.81, "transverse_sound_speed_km_per_s": 2.06, "mean_sound_speed_km_per_s": 2.3, "debye_temperature_K": 277, "minimum_lattice_thermal_conductivity_W_per_m_K": 0.73}, "ground_state": {"method": "r²SCAN", "program": "dft", "energy_above_hull_meV_per_atom": 0, "magnetic_order": "none"}, "notes_on_the_results": {"notes": ["The remaining notes are on the crystal's structure and ground state.", "The crystal's relaxation moved far from the starting structure.", "Learned potentials relaxed some other structures of this formula and put them higher, and DFT didn't calculate them, so one may still be lower.", "Without spin–orbit coupling, a wide gap in r²SCAN of an oxide of Bi is typically within about 10% of the measured edge of absorption."]}, "run_times": {"this_property": ["r²SCAN relaxation in a fixed cell for the elastic constants, 9 runs (16 atoms, 72 k-points): from 12 s (3 steps) to 38 s (6 steps) on 16 vCPUs (AMD EPYC), summing to 3.9 min."]}}